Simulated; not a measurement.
{"formula": "C20H10F4I2N4", "space_group": "P-1", "property": "electric field gradients and quadrupole couplings", "method": {"name": "r²SCAN+rVV10", "program": "dft", "known_error": "In our tests on 74 crystals, 83 quadrupole couplings of various elements lay typically 10% from the measured ones, and within 25% four times in five, though small ones can be far off."}, "notes": ["The gradients are for atoms at rest. Vzz is the tensor's principal value of largest size. A coupling is the size of eQVzz/h, for the isotope's tabulated quadrupole moment Q (Stone, IAEA, INDC(NDS)-0833, 2021). A site's number counts its element's sites in the structure's order.", "Spin–orbit coupling is left out, which can move the gradients at and beside I. In our tests it moved some heavy elements' by next to nothing, and Bi's in Bi₂Se₃ by over half.", "Our tests had no ²H, and no ¹⁴N in a molecule. Where water or a CH₃, NH₃ or NH₄ group turns, a measured coupling is an average, and can be far smaller.", "The remaining notes are on the crystal's structure and ground state.", "In a crystal of molecules, the gap in r²SCAN+rVV10 was typically 35 to 45% narrower than by G₀W₀ in our tests."], "structure": {"cell": {"a": 6.329, "b": 10.488, "c": 14.798, "alpha": 75.51, "beta": 85.7, "gamma": 80.84}, "sites": [["C", "2i", 0.0023, 0.0769, 0.0862], ["C", "2i", 0.0411, 0.5126, 0.3531], ["C", "2i", 0.0451, 0.8529, 0.4323], ["C", "2i", 0.0522, 0.9196, 0.6541], ["C", "2i", 0.0874, 0.8147, 0.1757], ["C", "2i", 0.1038, 0.0329, 0.5903], ["C", "2i", 0.1251, 0.1233, 0.8288], ["C", "2i", 0.1353, 0.6739, 0.2279], ["C", "2i", 0.1546, 0.0762, 0.3071], ["C", "2i", 0.1672, 0.9899, 0.8744], ["C", "2i", 0.1916, 0.3908, 0.9475], ["C", "2i", 0.2085, 0.0063, 0.0945], ["C", "2i", 0.2251, 0.4278, 0.3382], ["C", "2i", 0.2515, 0.8491, 0.393], ["C", "2i", 0.3045, 0.9627, 0.33], ["C", "2i", 0.3138, 0.5844, 0.2083], ["C", "2i", 0.2879, 0.3508, 0.0334], ["C", "2i", 0.3221, 0.4115, 0.8672], ["C", "2i", 0.4567, 0.6122, 0.124], ["C", "2i", 0.4897, 0.6695, 0.965], ["H", "2i", 0.0252, 0.8197, 0.9519], ["H", "2i", 0.0727, 0.5186, 0.59], ["H", "2i", 0.0184, 0.4045, 0.9438], ["H", "2i", 0.1933, 0.3356, 0.0982], ["H", "2i", 0.2528, 0.1791, 0.7974], ["H", "2i", 0.2651, 0.3298, 0.3841], ["H", "2i", 0.256, 0.4431, 0.7984], ["H", "2i", 0.3304, 0.9391, 0.8793], ["H", "2i", 0.3446, 0.0558, 0.064], ["H", "2i", 0.4102, 0.6991, 0.8988], ["N", "2i", 0.0008, 0.365, 0.7003], ["N", "2i", 0.2529, 0.8782, 0.1383], ["N", "2i", 0.3622, 0.6529, 0.0417], ["N", "2i", 0.359, 0.4637, 0.2659], ["I", "2i", 0.2803, 0.7512, 0.6958], ["I", "2i", 0.4745, 0.6787, 0.4261], ["F", "2i", 0.0135, 0.2536, 0.5063], ["F", "2i", 0.2139, 0.1822, 0.2453], ["F", "2i", 0.2974, 0.0341, 0.5477], ["F", "2i", 0.4991, 0.9641, 0.2893]], "relaxed_in": "r²SCAN+rVV10", "starting_structure": "a measured one from the Crystallography Open Database"}, "values": {"sites": {"C1": {"Vzz_1e21_V_per_m2": 3.16, "asymmetry": 0.07}, "C2": {"Vzz_1e21_V_per_m2": 2.92, "asymmetry": 0.52}, "C3": {"Vzz_1e21_V_per_m2": 4.08, "asymmetry": 0.5}, "C4": {"Vzz_1e21_V_per_m2": -1.52, "asymmetry": 0.47}, "C5": {"Vzz_1e21_V_per_m2": 2.33, "asymmetry": 0.52}, "C6": {"Vzz_1e21_V_per_m2": 3.93, "asymmetry": 0.55}, "C7": {"Vzz_1e21_V_per_m2": 3.27, "asymmetry": 0.12}, "C8": {"Vzz_1e21_V_per_m2": 2.64, "asymmetry": 0.47}, "C9": {"Vzz_1e21_V_per_m2": 3.99, "asymmetry": 0.56}, "C10": {"Vzz_1e21_V_per_m2": 3.67, "asymmetry": 0.12}, "C11": {"Vzz_1e21_V_per_m2": 3.81, "asymmetry": 0.01}, "C12": {"Vzz_1e21_V_per_m2": 2.9, "asymmetry": 0.57}, "C13": {"Vzz_1e21_V_per_m2": 3.03, "asymmetry": 0.65}, "C14": {"Vzz_1e21_V_per_m2": 1.95, "asymmetry": 0.79}, "C15": {"Vzz_1e21_V_per_m2": 3.86, "asymmetry": 0.57}, "C16": {"Vzz_1e21_V_per_m2": 2.68, "asymmetry": 0.56}, "C17": {"Vzz_1e21_V_per_m2": 3.01, "asymmetry": 0.12}, "C18": {"Vzz_1e21_V_per_m2": 2.86, "asymmetry": 0.14}, "C19": {"Vzz_1e21_V_per_m2": 2.34, "asymmetry": 0.52}, "C20": {"Vzz_1e21_V_per_m2": 2.97, "asymmetry": 0.58}, "H1": {"Vzz_1e21_V_per_m2": 2.85, "asymmetry": 0.05, "isotope": "2H", "quadrupole_coupling_size_MHz": 0.197, "highest_NQR_line_MHz": 0.15}, "H2": {"Vzz_1e21_V_per_m2": 2.79, "asymmetry": 0.08, "isotope": "2H", "quadrupole_coupling_size_MHz": 0.193, "highest_NQR_line_MHz": 0.149}, "H3": {"Vzz_1e21_V_per_m2": 2.7, "asymmetry": 0.05, "isotope": "2H", "quadrupole_coupling_size_MHz": 0.187, "highest_NQR_line_MHz": 0.143}, "H4": {"Vzz_1e21_V_per_m2": 2.88, "asymmetry": 0.06, "isotope": "2H", "quadrupole_coupling_size_MHz": 0.199, "highest_NQR_line_MHz": 0.152}, "H5": {"Vzz_1e21_V_per_m2": 2.87, "asymmetry": 0.06, "isotope": "2H", "quadrupole_coupling_size_MHz": 0.198, "highest_NQR_line_MHz": 0.151}, "H6": {"Vzz_1e21_V_per_m2": 2.79, "asymmetry": 0.07, "isotope": "2H", "quadrupole_coupling_size_MHz": 0.193, "highest_NQR_line_MHz": 0.148}, "H7": {"Vzz_1e21_V_per_m2": 2.88, "asymmetry": 0.07, "isotope": "2H", "quadrupole_coupling_size_MHz": 0.199, "highest_NQR_line_MHz": 0.153}, "H8": {"Vzz_1e21_V_per_m2": 2.89, "asymmetry": 0.04, "isotope": "2H", "quadrupole_coupling_size_MHz": 0.2, "highest_NQR_line_MHz": 0.152}, "H9": {"Vzz_1e21_V_per_m2": 2.81, "asymmetry": 0.07, "isotope": "2H", "quadrupole_coupling_size_MHz": 0.194, "highest_NQR_line_MHz": 0.149}, "H10": {"Vzz_1e21_V_per_m2": 2.78, "asymmetry": 0.07, "isotope": "2H", "quadrupole_coupling_size_MHz": 0.192, "highest_NQR_line_MHz": 0.147}, "N1": {"Vzz_1e21_V_per_m2": -10.6, "asymmetry": 0.43, "isotope": "14N", "quadrupole_coupling_size_MHz": 5.24, "highest_NQR_line_MHz": 4.49}, "N2": {"Vzz_1e21_V_per_m2": -9.95, "asymmetry": 0.29, "isotope": "14N", "quadrupole_coupling_size_MHz": 4.92, "highest_NQR_line_MHz": 4.05}, "N3": {"Vzz_1e21_V_per_m2": -9.61, "asymmetry": 0.27, "isotope": "14N", "quadrupole_coupling_size_MHz": 4.75, "highest_NQR_line_MHz": 3.88}, "N4": {"Vzz_1e21_V_per_m2": -9.34, "asymmetry": 0.4, "isotope": "14N", "quadrupole_coupling_size_MHz": 4.62, "highest_NQR_line_MHz": 3.93}, "I1": {"Vzz_1e21_V_per_m2": 130, "asymmetry": 0.1, "Vzz_axis": "towards a neighbouring C", "isotope": "127I", "quadrupole_coupling_size_MHz": 2161, "highest_NQR_line_MHz": 647}, "I2": {"Vzz_1e21_V_per_m2": 125, "asymmetry": 0.08, "Vzz_axis": "towards a neighbouring C", "isotope": "127I", "quadrupole_coupling_size_MHz": 2076, "highest_NQR_line_MHz": 622}, "F1": {"Vzz_1e21_V_per_m2": 28.5, "asymmetry": 0.14}, "F2": {"Vzz_1e21_V_per_m2": 28.5, "asymmetry": 0.14}, "F3": {"Vzz_1e21_V_per_m2": 28.6, "asymmetry": 0.14}, "F4": {"Vzz_1e21_V_per_m2": 28.6, "asymmetry": 0.14}}}, "ground_state": {"method": "r²SCAN+rVV10", "program": "dft", "energy_above_hull_meV_per_atom": 371, "magnetic_order": "none"}, "notes_on_the_results": {"notes": ["By Löwdin's projections, I1's p orbital along the axis of Vzz holds 0.99 electrons, and the two across it 1.93 each on average; I2's p orbital along the axis of Vzz holds 1.03 electrons, and the two across it 1.94 each on average. These counts move charge from anions to cations, so they compare only between sites with like neighbours, and to about 0.03 electron. In our tests such counts followed large changes of a gradient, but not always those of about 10%."]}, "run_times": {"this_property": ["r²SCAN+rVV10 single point with electric field gradients (80 atoms, 48 k-points): 63 s on 16 vCPUs (Intel Xeon).", "r²SCAN+rVV10 single point (80 atoms, 48 k-points): 85 s on 16 vCPUs (Intel Xeon).", "Together these used 39 vCPU-minutes."]}}